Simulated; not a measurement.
{"formula": "ZnNiPt2O6", "space_group": "Cmmm", "property": "Bader charges", "method": {"name": "r²SCAN+U (U = 2.4 eV on Ni), with Bader's analysis of the density", "program": "our DFT code", "known_error": "In our tests on over 100 crystals, our DFT code's and VASP's mean charges of an element differed by 0.01 e in the median, and by about 0.3 e at most, in perchlorates, where our DFT code's match a calculation with all the electrons."}, "notes": ["Sites are numbered by element in the order of the structure's list, and are given only where an element's atoms differ by 0.05 e or more.", "A Bader charge is not an oxidation state: in a salt it's usually smaller, and in an alloy it also counts how the atoms share the space.", "Our own script averages the atoms' charges, and gives any maximum of the density on a bond between two like atoms of a non-metal or metalloid to those atoms.", "The values leave out spin–orbit coupling.", "The remaining notes are on the crystal's structure and ground state.", "In a compound of low-spin Fe, Co or Ni without moments, the gap in r²SCAN+U can be too wide as well as too narrow."], "values": {"mean_charges_e": {"Zn": 1.38, "Ni": 1.09, "Pt": 1.63, "O": -0.95}, "charges_of_unlike_sites_e": {"O1": -0.99, "O2": -0.94}, "mean_basin_volumes_Å3": {"Zn": 9.2, "Ni": 10.9, "Pt": 12.8, "O": 10.1}}, "structure": {"cell": {"a": 6.932, "b": 9.758, "c": 3.136}, "sites": [["Zn", "2a", 0, 0, 0], ["Ni", "2b", 0.5, 0, 0], ["Pt", "4f", 0.25, 0.25, 0.5], ["O", "4j", 0, 0.1448, 0.5], ["O", "8p", 0.1971, 0.3739, 0]], "relaxed_in": "r²SCAN+U (U = 2.4 eV on Ni)", "starting_structure": "a calculated one, made by putting other elements into a structure from the Materials Project or the Crystallography Open Database and relaxing it with the learned potential PET-OMat"}, "ground_state": {"method": "r²SCAN+U", "program": "our DFT code", "energy_above_hull_meV_per_atom": 51, "magnetic_order": "none"}, "run_times": {"this_property": ["Our DFT code, r²SCAN+U single point with Bader charges (10 atoms, 384 k-points): 23 s on 4 vCPUs (AMD EPYC)."]}}